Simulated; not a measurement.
{"formula": "YZr4O9", "space_group": "P1", "property": "refractive index and optical absorption", "method": {"name": "r²SCAN by independent particles, moved to HSE06's gap, without excitons, local fields, phonons or spin–orbit coupling", "program": "dft", "known_error": "We have no test on magnets, and in our tests on 54 other crystals with direct gaps over 1.2 eV, it missed the refractive index measured below the gap by 3% on average."}, "notes": ["The onsets share the error of HSE06's gap. We have no test on such magnets, and in our tests on 44 magnetic insulators of 3d metals HSE06 missed the measured gap by 0.7 eV on average.", "Coordinates of k are in the reciprocal axes of the conventional cell.", "The remaining notes are on the crystal's structure and ground state.", "r²SCAN can choose the wrong magnetic order, or give one to a crystal that really has none."], "caution": "Some of these results are doubtful; see the notes after them.", "values": {"refractive_index_at_long_wavelengths": 2.51, "electronic_permittivity": 6.31, "refractive_index_at_589_nm": 2.02, "refractive_index_at_589_nm_by_polarisation": {"at 18° from a": 1.92, "at 40° from b": 1.94, "nearly perpendicular to the ab plane": 2.19}, "birefringence_at_long_wavelengths": 0.551, "birefringence_at_589_nm": 0.273, "abbe_number": null, "onset_of_direct_absorption_at_1_per_μm_eV": 1.08, "onset_above_band_gap_eV": 0.13, "onset_of_direct_absorption_at_10_per_μm_eV": 1.26, "direct_absorption_at_589_nm_per_μm": 12, "efficiency_of_an_ideal_solar_cell_0.5_μm_thick_by_direct_absorption_percent": 27.0}, "structure": {"cell": {"a": 5.194, "b": 6.143, "c": 6.252, "alpha": 80.56, "beta": 69.05, "gamma": 67.42}, "sites": [["Y", "1a", 0, 0, 0], ["Zr", "1a", 0.2539, 0.4236, 0.2125], ["Zr", "1a", 0.3606, 0.8475, 0.4292], ["Zr", "1a", 0.6423, 0.2449, 0.5502], ["Zr", "1a", 0.7587, 0.6566, 0.7956], ["O", "1a", 0.0545, 0.1661, 0.279], ["O", "1a", 0.2236, 0.4903, 0.5477], ["O", "1a", 0.3899, 0.7347, 0.1246], ["O", "1a", 0.4247, 0.9718, 0.7242], ["O", "1a", 0.5733, 0.0854, 0.2924], ["O", "1a", 0.6479, 0.3434, 0.8847], ["O", "1a", 0.7287, 0.5792, 0.4826], ["O", "1a", 0.9487, 0.9349, 0.6653], ["O", "1a", 0.997, 0.6277, 0.0086]], "relaxed_in": "r²SCAN", "starting_structure": "a calculated one from the Materials Project"}, "ground_state": {"method": "r²SCAN", "program": "dft", "energy_above_hull_meV_per_atom": 83, "magnetic_order": "ferromagnetic", "kind_of_order_is_decided_in_this_method": false}, "notes_on_the_results": {"notes": ["Every transition is moved up by 0.58 eV, which makes the least direct gap 1.06 eV, as in HSE06. The band gap in HSE06 is 0.96 eV, and without phonons nothing is absorbed between the two.", "The transition across r²SCAN's least direct gap, at the zone-boundary point k = (0.5, 0, 0.5), is weak: its Kane energy 2|p|²/m is 0.06 eV, as a mean over polarisations. No transition at that point up to 3.0 eV higher has a mean Kane energy of 1 eV.", "Some polarisation reaches 1 per μm at 1.06 eV, and at 1.22 eV all of them do, a spread of 0.16 eV. The first polarisation lies nearly perpendicular to the ac plane and the last at 53° from a, 82° apart.", "Up to 8 eV, the mean ε₂, smoothed, has a peak of 5.3 at 1.3 eV.", "Light of 589 nm lies above the direct gap, so the index there is the real part of a complex one, which we haven't tested and which can change fast with the wavelength. The mean index doesn't rise from 656 nm to 486, where it is 2.30 and 1.87, so it has no Abbe number.", "Sunlight (AM1.5G) offers 50.7 mA/cm² above the band gap of 0.96 eV, of which a film 500 nm thick on a mirror, with no reflection at its front, absorbs 44.2 by direct transitions. With only the radiative loss of a perfect absorber with that gap, a film's efficiency would be 27.0%. That is as uncertain as the absorption near the edge.", "The shift exceeds the gap that it corrects, so the strength of the absorption near the edge is uncertain. Where that absorption is strong, the index is uncertain too, even at long wavelengths. In a magnet one shift for all transitions is crude, and those within an ion's own shell, which colour many such crystals, are missing.", "The remaining notes are on the crystal's structure and ground state.", "The magnetic order is undecided, since the lowest states are too close to rank with confidence.", "The gap depends on the order: in r²SCAN and on the same k-points, another state, with opposed spins and no net moment, has a gap that is 0.12 eV wider.", "In r²SCAN, a gap as narrow as this crystal's is often half the real one, or less."]}, "run_times": {"this_property": ["HSE06 single point with band energies (14 atoms, 48 k-points, bands at 5 k-points, spin-polarised): 3.8 min on 16 vCPUs (AMD EPYC).", "r²SCAN single point with independent-particle optics, 2 runs (14 atoms, 252 k-points, spin-polarised): 65 s (1 k-point for the optics, 42 empty bands) and 12 min (65 empty bands) on 16 vCPUs (AMD EPYC).", "Together these used 4.4 vCPU-hours."]}}